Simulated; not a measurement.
{"formula": "Mg2Rh4Pt2B", "space_group": "I4/mmm", "property": "relaxed structure and formation energy", "method": {"name": "r²SCAN", "program": "dft", "known_error": "On alloys and other crystals with few anions or none in our tests, it missed measured formation enthalpies by 0.05 eV per atom and volumes by 1.5% on average. Its competing phases and elements may have used any of our builds. Put on one zero, their energies agreed within 0.13 meV per atom in nine of ten, but about one magnetic run in fifty ended in another state."}, "notes": ["A learned potential took the relaxation's first steps, and DFT finished it. No distortion of lower symmetry was looked for, except any that an order of spins or orbitals brings, so the crystal may be unstable against one.", "The values with spin–orbit coupling rest on a further run, with no atom moved. All the others leave it out.", "The hull is built from a list of measured and predicted phases of these elements, in the same method. Most of those were relaxed by a learned potential and then loosely by DFT, which in a few left the potential's cell as it was.", "In our tests the cohesive energies of 22 transition metals missed by 0.4 eV per atom on average, and a compound carries its elements' errors in proportion.", "The states at the Fermi level are averaged over about 0.1 eV.", "The formation energy is relative to hcp Mg, fcc Rh, fcc Pt and α-rhombohedral B.", "Our list of phases has no other structure of this formula, so none was compared."], "structure": {"cell": {"a": 5.621, "c": 7.959}, "sites": [["Mg", "4d", 0, 0.5, 0.25], ["Rh", "8h", 0.2582, 0.2582, 0], ["Pt", "4e", 0, 0, 0.2602], ["B", "2a", 0, 0, 0]], "relaxed_in": "r²SCAN", "before_relaxation": {"source": "a guess, made by putting other elements into another crystal's structure, and relaxing or resizing it with learned potentials", "space_group": "I4/mmm", "cell": {"a": 5.606, "c": 8.006}, "sites": [["Mg", "4d", 0, 0.5, 0.25], ["Rh", "8h", 0.2583, 0.2583, 0], ["Pt", "4e", 0, 0, 0.259], ["B", "2a", 0, 0, 0]]}}, "values": {"formation_energy_eV_per_atom": -0.503, "energy_above_hull_meV_per_atom": 8, "cohesive_energy_eV_per_atom": 5.25, "band_gap_eV": 0.0, "states_at_fermi_level_per_eV_per_atom": 0.72, "unenhanced_sommerfeld_coefficient_mJ_per_K2_per_mol_of_atoms": 1.7, "density_g_per_cm3": 11.37, "volume_Å3_per_atom": 13.97, "magnetic_order": "none", "formation_energy_with_spin_orbit_eV_per_atom": -0.494, "band_gap_with_spin_orbit_eV": 0.0, "states_at_fermi_level_with_spin_orbit_per_eV_per_atom": 0.71, "dimensions_of_bonding": 3, "is_polar": false, "nearest_neighbours_Å": {"Rh–B": 2.05, "Pt–B": 2.07, "Mg–Pt": 2.81}, "neighbours": {"Mg": "4 Pt at 2.81 Å and 8 Rh at 2.81 Å [cuboctahedron]", "Rh": "1 B at 2.05 Å, 4 Pt (2 at 2.71 and 2 at 2.92 Å), 4 Rh (2 at 2.72 and 2 at 2.90 Å) and 4 Mg at 2.81 Å", "Pt": "1 B at 2.07 Å, 8 Rh (4 at 2.71 and 4 at 2.92 Å) and 4 Mg at 2.81 Å", "B": "4 Rh at 2.05 Å and 2 Pt at 2.07 Å [BRh₄Pt₂ octahedron]"}, "shortest_distances_of_other_pairs_Å": {"Pt–Pt": 3.82, "Mg–Mg": 3.97}, "lowest_mixture_of_other_formulas": [{"formula": "MgPt", "space_group": "P4/mmm", "share_of_atoms": 0.444, "formation_energy_eV_per_atom": -0.912, "structure_is_by_analogy": true}, {"formula": "Rh2B", "space_group": "P2_1/m", "share_of_atoms": 0.333, "formation_energy_eV_per_atom": -0.316, "structure_is_from": "our own calculations"}, {"formula": "Rh", "share_of_atoms": 0.222}], "energy_above_that_mixture_meV_per_atom": 8}, "notes_on_the_results": {"notes": ["The relaxed crystal is itself among the listed phases, one built by analogy with a form of Sc₂Rh₄Pt₂B.", "No lower state came from starting with parallel or opposed spins."]}, "run_times": {"relaxation_and_ground_state": ["The learned potential PET-MAD, first guess at the structure, which DFT may not use (9 atoms): 11 s on 4 vCPUs (Intel Xeon).", "r²SCAN single point, 11 runs: from 6 s (9 atoms, 245 k-points, light settings) to 30 s (18 atoms, 150 k-points, spin-polarised, light settings) on 4 vCPUs (AMD EPYC), summing to 2.2 min.", "r²SCAN single point, 2 runs (18 atoms, 216 k-points, spin-polarised, light settings): 18 to 19 s each on 16 vCPUs (AMD EPYC).", "r²SCAN relaxation (9 atoms, 7×7×7 k-mesh, 5 steps): 13 s on 4 vCPUs (AMD EPYC).", "r²SCAN single point with band energies (9 atoms, 7×7×7 k-mesh, bands at 163 k-points): 19 s on 4 vCPUs (AMD EPYC).", "r²SCAN single point with density of states (9 atoms, 5×5×5 k-mesh, 10×10×10 k-mesh for the density of states): 14 s on 4 vCPUs (AMD EPYC).", "r²SCAN+SOC single point with density of states (9 atoms, 5×5×5 k-mesh, 10×10×10 k-mesh for the density of states): 14 s on 16 vCPUs (AMD EPYC).", "Together these used 26 vCPU-minutes."]}}